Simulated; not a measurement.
{"formula": "Sr5V3O12(O2)", "space_group": "P6_3/m", "property": "surface energy and work function", "of": {"face": "(0 0 0 1)", "terminations": ["half a plane of Sr, with 3 O at 0.50 Å and Sr3V3O6 at 1.85 Å beneath it as cut", "O, with half a plane of Sr at 0.65 Å and 3 O at 1.15 Å beneath it as cut"]}, "method": {"name": "r²SCAN on a slab", "program": "dft", "known_error": "In our r²SCAN tests on four faces of Fe and Ni, work functions were 0.25 to 1.0 eV too low, and Fe's mean surface energy matched measurement; other magnets' are untested."}, "notes": ["The slab was started in the crystal's magnetic order, and no other was tried at the face.", "The surface stress is rough: in our test on one face of a metal, it went from 0.8 to 1.9 N/m with the mesh and the thickness.", "The moments are sizes, for each element's outermost atoms, however deep those lie. Each is within a sphere whose radius is about 0.4 of its atom's shortest bond, so a change in that bond at the face changes the value by that alone.", "The cut isn't flat, but goes round some atoms.", "The cut breaks 17.1 Sr–O (2.51 to 2.76 Å) bonds per nm², for the two new faces together.", "The slab's two sides differ, so its energy and stress are their means, and any pair of numbers is in the order of the terminations.", "The slab is bare and stoichiometric. A learned potential (PET-OMat) chose its cut and starting positions, from which r²SCAN relaxed it, with its middle held. A reconstruction may have been missed, and no other thickness was tried.", "The remaining notes are on the crystal's structure and ground state.", "r²SCAN can give a metal moments that are too large, or that the real one lacks, and can choose the wrong order."], "caution": "Some of these results are doubtful; see the notes after them.", "values": {"mean_surface_energy_J_per_m2": 0.7, "work_function_eV": null, "mean_tensile_surface_stress_averaged_over_directions_N_per_m": 0.5, "outer_atoms_move_out_from_slab_middle_A": [{"Sr": -0.19}, {"O": 0.09}], "moment_within_spheres_of_topmost_atoms_μB": [{"O": 0.0}, {"O": 0.56}], "their_moment_within_spheres_in_the_crystal_μB": [{"O": 0.0}, {"O": 0.33}]}, "structure": {"cell": {"a": 10.075, "c": 7.379}, "sites": [["Sr", "4f", "1/3", "2/3", 0.0013], ["Sr", "6h", 0.0067, 0.2504, 0.25], ["V", "6h", 0.4015, 0.3695, 0.25], ["O", "4e", 0, 0, 0.0897], ["O", "6h", 0.1637, 0.68, 0.25], ["O", "6h", 0.5286, 0.127, 0.25], ["O", "12i", 0.0937, 0.3457, 0.5663]], "relaxed_in": "r²SCAN", "starting_structure": "a guess, made by putting other elements into another crystal's structure, and relaxing or resizing it with learned potentials", "slab": {"atoms": 88, "thickness_A": 14.8, "surface_cell": {"a": 10.08, "b": 10.08, "gamma": 120.0}}}, "ground_state": {"method": "r²SCAN", "program": "dft", "energy_above_hull_meV_per_atom": 0, "magnetic_order": "ferromagnetic", "kind_of_order_is_decided_in_this_method": false}, "notes_on_the_results": {"notes": ["Those differ slightly, which adds to the error of any difference between the runs, and can by itself fail a check.", "The crystal has next to no gap, but the slab has one of 0.26 eV, and its Fermi level is taken at the middle of that. So its levels are unreliable, and aren't given as values.", "The remaining notes are on the crystal's structure and ground state.", "The magnetic order is undecided, since the runs disagree on how the lowest states rank.", "The crystal's O₂ or O₃ groups have unpaired electrons, which r²SCAN spreads into a band. The superoxides of K, Rb and Cs are really insulators (Kováčik et al., 2012, arXiv:1206.1423), and this crystal may well be one too."]}, "run_times": {"this_property": ["The learned potential PET-OMat, first guess at the structure, which DFT may not use (44 atoms): 12 s on 4 vCPUs (AMD EPYC).", "The learned potential PET-OMat, screening and relaxations of candidate slabs, 4 runs: from 2.8 min (at most 96 atoms, 1 face) to 23 min (at most 200 atoms, 9 faces) on 16 vCPUs, summing to 39 min.", "r²SCAN relaxation in a fixed cell, 3 runs (88 atoms, spin-polarised, cell with vacuum): from 2.4 min (16 k-points, 7 steps) to 10 min (12 k-points, 8 steps) on 16 vCPUs (AMD EPYC), summing to 18 min.", "r²SCAN single point, 5 runs (spin-polarised): from 73 s (44 atoms, 324 k-points) to 11 min (88 atoms, 30 k-points, cell with vacuum) on 16 vCPUs (AMD EPYC), summing to 28 min.", "r²SCAN single point with band energies, 2 runs (88 atoms, spin-polarised, cell with vacuum): 5.5 min (36 k-points, bands at 6 k-points) and 13 min (30 k-points, bands at 14 k-points) on 16 vCPUs (AMD EPYC).", "r²SCAN single point (44 atoms, 360 k-points, spin-polarised): 5.7 min on 32 vCPUs (AMD EPYC).", "Together these used 31 vCPU-hours.", "These runs were for 3 cuts of its faces together."]}}